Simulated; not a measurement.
{"formula": "CeCu2Si2", "space_group": "I4/mmm", "property": "the elastic constants, and the bulk, shear and Young's moduli", "method": {"name": "small strains, starting from the crystal as relaxed in revPBE+D3", "program": "our DFT code", "run_in": "revPBE+D3", "as_run": ["Our DFT code strained the relaxed crystal, in revPBE+D3."], "in_general": "The cell is strained slightly along each independent direction, its atoms are relaxed, and the elastic constants are read from the stresses, in the ground state's own method and magnetic order. The moduli are Hill's means for a dense polycrystal at 0 K. They say how a perfect crystal gives at first, and nothing of when it yields or breaks. Our DFT code, VASP or ABINIT gives the forces and stresses, and our own scripts fit the constants to them. Outside our DFT code they also relax the atoms, and they correct VASP's stress for its cutoff."}, "notes": ["Our DFT code strained the relaxed crystal, in revPBE+D3."], "values": {"bulk_modulus_in_GPa": 134, "shear_modulus_in_GPa": 88, "Young's_modulus_in_GPa": 216}, "structure": {"cell": {"a": 3.991, "c": 9.679}, "sites": [["Ce", "2a", 0, 0, 0], ["Cu", "4d", 0, 0.5, 0.25], ["Si", "4e", 0, 0, 0.3803]], "relaxed_in": "revPBE+D3", "starting_structure": "a measured one from the Crystallography Open Database"}, "notes_on_the_results": {"notes": ["Elastic constants in GPa (atoms relaxed under strains of about 2%, x along a and y in the plane of a and b): C₁₁ = 238, C₁₂ = 61.4, C₁₃ = 96.0, C₃₃ = 221, C₄₄ = 109, C₆₆ = 84.7.", "A polycrystal, by Hill's mean: bulk modulus 134 GPa, shear modulus 87.8 GPa, Young's modulus 216 GPa, Poisson's ratio 0.23."]}, "run_times": {"this_calculation": ["Our DFT code, revPBE+D3 relaxation in a fixed cell for the elastic constants, 4 runs (5 atoms, 17×17×17 k-mesh): from 28 s (4 steps) to 78 s (3 steps) on 16 vCPUs, summing to 3.9 min."]}}